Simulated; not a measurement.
{"formula": "LaMnC2", "space_group": "Cc", "property": "plasma frequency and Fermi velocity", "method": {"name": "r²SCAN", "program": "The DFT code and BoltzTraP2 26.3.1", "known_error": "In our tests on 28 metals, its plasma frequencies missed the measured ones by 13% in the median and were mostly too high, most of all in the magnets Fe and FeSn, at 1.7 and 2.6 times the measured."}, "notes": ["BoltzTraP2 interpolated the bands from 516 irreducible k-points. The sums over the Fermi surface are at 300 K, without spin–orbit coupling. The plasma frequency is Drude's, unscreened. All electrons are taken to have one mean free path λ, which isn't calculated. Correlations that make electrons heavier are left out.", "These are the figures of the magnetic order that is given, and can change much with that order.", "The remaining notes are on the crystal's structure and ground state.", "r²SCAN can give a metal moments that are too large, or that the real one lacks, and can choose the wrong order."], "values": {"plasma_frequency_eV": 2.11, "rms_fermi_velocity_1e5_m_per_s": 2.63, "resistivity_times_mean_free_path_1e-16_ohm_m2": 31.6, "lowest_plasma_frequency_eV": 1.33, "highest_plasma_frequency_eV": 2.51, "resistivity_times_mean_free_path_along_best_axis_1e-16_ohm_m2": 23.4, "resistivity_times_mean_free_path_along_worst_axis_1e-16_ohm_m2": 64.9, "spin_polarisation_of_current_percent": -18}, "structure": {"cell": {"a": 5.571, "b": 5.577, "c": 7.612, "beta": 101.42}, "sites": [["La", "4a", 0, 0.0657, 0], ["Mn", "4a", 0.0485, 0.4339, 0.701], ["C", "4a", 0.3204, 0.1868, 0.7819], ["C", "4a", 0.4682, 0.0814, 0.9329]], "relaxed_in": "r²SCAN", "starting_structure": "a calculated one from the Open Quantum Materials Database"}, "ground_state": {"method": "r²SCAN", "program": "dft", "energy_above_hull_meV_per_atom": 13, "magnetic_order": "ferromagnetic"}, "notes_on_the_results": {"notes": ["The plasma frequency is 2.51 eV along a, 2.30 along b and 1.33 normal to the ab plane, with a root mean square of 2.11.", "The resistivity times λ is 23.4 × 10⁻¹⁶ Ω m² along a, 27.2 along b and 64.9 normal to the ab plane, with a harmonic mean of 31.6.", "The mean plasma frequency is 1.35 eV for the majority spin and 1.62 eV for the minority spin, which add in squares. In these sums the two spins have 0.19 and 0.17 states per eV and atom, with root-mean-square velocities of 2.32 and 2.92 × 10⁵ m/s. With one relaxation time, the current's spin polarisation is 18%, in favour of the minority spin.", "The remaining notes are on the crystal's structure and ground state.", "Another structure of this formula, one built by analogy with a form of LaNiC₂, in space group Amm2, lies 9 meV per atom below the crystal."]}, "run_times": {"this_property": ["r²SCAN single point with band energies, 3 runs (8 atoms, 960 k-points, spin-polarised): from 24 s (bands at 182 k-points) to 47 s (bands at 320 k-points) on 16 vCPUs, summing to 1.7 min.", "BoltzTraP2, band interpolation and Boltzmann transport, 2 runs (8 atoms, 5 bands): 3 s (182 irreducible k-points) and 3 s (516 irreducible k-points) on 4 vCPUs (Intel Xeon).", "Together these used 28 vCPU-minutes."]}}